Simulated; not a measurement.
{"formula": "Mn2SiB2", "space_group": "Cmmm", "property": "electric field gradients and quadrupole couplings", "method": {"name": "r²SCAN", "program": "dft", "known_error": "In our tests on 74 crystals, none a known magnet or with a U, 83 quadrupole couplings lay typically 10% from the measured ones, but small ones can be far off, and in four salts with nearly degenerate d orbitals Fe's Mössbauer splittings were mostly 1.6 to 3 times too large."}, "notes": ["The gradients are for atoms at rest. Vzz is the tensor's principal value of largest size. A coupling is the size of eQVzz/h, for the isotope's tabulated quadrupole moment Q (Stone, IAEA, INDC(NDS)-0833, 2021).", "The gradients are those of the magnetic state, whose order, uneven filling of the orbitals or slight distortion can give a site a gradient or an asymmetry that the structure's symmetry forbids. Where it makes a site's atoms differ, the largest is given. An NQR line leaves out the hyperfine field of that order, which would split it.", "The remaining notes are on the crystal's structure and ground state.", "r²SCAN can give a metal moments that are too large, or that the real one lacks, and can choose the wrong order."], "caution": "Some of these results are doubtful; see the notes after them.", "values": {"sites": {"Mn": {"Vzz_1e21_V_per_m2": 2.96, "asymmetry": 0.3, "isotope": "55Mn", "quadrupole_coupling_size_MHz": 23.6, "highest_NQR_line_MHz": 6.97}, "Si": {"Vzz_1e21_V_per_m2": -1.65, "asymmetry": 0.21}, "B": {"Vzz_1e21_V_per_m2": -0.47, "asymmetry": 0.63, "Vzz_axis": "along a", "isotope": "11B", "quadrupole_coupling_size_MHz": 0.456, "highest_NQR_line_MHz": 0.243}}}, "structure": {"cell": {"a": 2.98, "b": 10.294, "c": 2.963}, "sites": [["Mn", "4i", 0, 0.1357, 0], ["Si", "2c", 0.5, 0, 0.5], ["B", "4j", 0, 0.295, 0.5]], "relaxed_in": "r²SCAN", "starting_structure": "a calculated one from the Open Quantum Materials Database"}, "ground_state": {"method": "r²SCAN", "program": "dft", "energy_above_hull_meV_per_atom": 77, "magnetic_order": "antiferromagnetic"}, "notes_on_the_results": {"notes": ["By Löwdin's projections, B's p orbital along the axis of Vzz holds 0.93 electrons, and the two across it 0.94 each on average. These counts move charge from anions to cations, so they compare only between sites with like neighbours, and to about 0.03 electron. In our tests an imbalance of under 0.2 electron followed the gradient poorly.", "At Mn and Si, a coarser mesh of k-points may change the gradient by up to a quarter, or by 0.04 × 10²¹ V/m² where it is small."]}, "run_times": {"this_property": ["r²SCAN single point with electric field gradients, 2 runs (10 atoms, spin-polarised): 37 s (2,058 k-points) and 76 s (4,374 k-points) on 16 vCPUs (AMD EPYC).", "r²SCAN single point (10 atoms, 1,120 k-points, spin-polarised): 29 s on 16 vCPUs (AMD EPYC).", "Together these used 38 vCPU-minutes."]}}